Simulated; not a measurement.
{"formula": "Co3Al2Si", "space_group": "P4/mmm", "property": "magnetic moments under pressure", "method": {"name": "r²SCAN, from cells of slightly less and more volume with the shape and atoms relaxed, at 0 K", "program": "dft", "known_error": "In our tests of r²SCAN on three strongly magnetic metals, the net moment's fall with pressure was within 12% of the measured one in two of them, but three times too small in YFe₂, and in 29 crystals whose d ln m/d ln V was 1 or more, another meta-GGA found no magnetic order in half, and typically differed by a factor of two in the rest."}, "notes": ["The remaining notes are on the crystal's structure and ground state.", "r²SCAN puts the magnetic metals Cr, Fe and Co too low in energy beside many of their compounds, so one that has been made can seem unstable, most of all where that element is among its competing phases.", "r²SCAN can give a metal moments that are too large, or that the real one lacks, and can choose the wrong order."], "caution": "Some of these results are doubtful; see the notes after them.", "structure": {"cell": {"a": 2.793, "c": 8.479}, "sites": [["Co", "1a", 0, 0, 0], ["Co", "2g", 0, 0, 0.3467], ["Al", "2h", 0.5, 0.5, 0.1679], ["Si", "1d", 0.5, 0.5, 0.5]], "relaxed_in": "r²SCAN", "starting_structure": "a calculated one from the Alexandria database"}, "values": {"log_moment_slope_with_log_volume": 1.76, "hydrostatic_bulk_modulus_GPa": 205}, "ground_state": {"method": "r²SCAN", "program": "dft", "energy_above_hull_meV_per_atom": 10, "magnetic_order": "ferromagnetic"}, "notes_on_the_results": {"notes": ["With 2% less and more volume (steps of 0.02 in ln V), and the shape and atoms relaxed, in the same magnetic order, the pressure changes by +4.29 and −3.91 GPa, which is a bulk modulus of 205 GPa. Each 1% of volume changes a by 0.33% and c by 0.34%.", "The integral of the spin density's size, which is 0.36 μB per atom, changes by −3.40% when squeezed and by +3.66% when stretched, so d ln m/d ln V is 1.76. The net moment changes by −0.030 and +0.033 μB per formula unit.", "Its elastic constants didn't settle whether the structure is mechanically stable, and these results are for it with its symmetry kept."]}, "run_times": {"this_property": ["r²SCAN relaxation in a fixed cell, 7 runs (6 atoms, 1,296 k-points, spin-polarised): from 10 s (2 steps) to 23 s (4 steps) on 16 vCPUs (AMD EPYC), summing to 92 s."]}}